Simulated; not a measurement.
{"formula": "Sc4Ru2PdZn", "space_group": "R-3m", "property": "plasma frequency and Fermi velocity", "method": {"name": "r²SCAN", "program": "The DFT code and BoltzTraP2 26.3.1", "known_error": "In our tests on 28 metals, its plasma frequencies missed the measured ones by 13% in the median and were mostly too high, most of all in the magnets Fe and FeSn, at 1.7 and 2.6 times the measured."}, "notes": ["BoltzTraP2 interpolated the bands from 396 irreducible k-points. The sums over the Fermi surface are at 300 K, without spin–orbit coupling. The plasma frequency is Drude's, unscreened. All electrons are taken to have one mean free path λ, which isn't calculated. Correlations that make electrons heavier are left out."], "values": {"plasma_frequency_eV": 4.39, "rms_fermi_velocity_1e5_m_per_s": 4.75, "resistivity_times_mean_free_path_1e-16_ohm_m2": 12.9, "lowest_plasma_frequency_eV": 4.38, "highest_plasma_frequency_eV": 4.42, "resistivity_times_mean_free_path_along_best_axis_1e-16_ohm_m2": 12.7, "resistivity_times_mean_free_path_along_worst_axis_1e-16_ohm_m2": 13.0}, "structure": {"cell": {"a": 4.576, "c": 22.545}, "sites": [["Sc", "6c", 0, 0, 0.1242], ["Sc", "6c", 0, 0, 0.3747], ["Ru", "6c", 0, 0, 0.2491], ["Pd", "3a", 0, 0, 0], ["Zn", "3b", 0, 0, 0.5]], "relaxed_in": "r²SCAN", "starting_structure": "a calculated one from the Alexandria database"}, "ground_state": {"method": "r²SCAN", "program": "dft", "energy_above_hull_meV_per_atom": 40, "magnetic_order": "none"}, "notes_on_the_results": {"notes": ["The plasma frequency is 4.38 eV in the ab plane and 4.42 along c, with a root mean square of 4.39. On their own k-mesh, these sums have 0.56 states per eV and atom at the Fermi level.", "The resistivity times λ is 13.0 × 10⁻¹⁶ Ω m² in the ab plane and 12.7 along c, with a harmonic mean of 12.9."]}, "run_times": {"this_property": ["r²SCAN single point with band energies, 2 runs (8 atoms, 392 k-points): 17 s (bands at 58 k-points) and 22 s (bands at 144 k-points) on 4 vCPUs (AMD EPYC).", "r²SCAN single point with band energies, 3 runs (8 atoms, 392 k-points): from 9 s to 14 s (both of those: bands at 320 k-points) on 16 vCPUs (AMD EPYC), summing to 35 s.", "BoltzTraP2, band interpolation and Boltzmann transport, 3 runs (8 atoms, 4 bands): from 4 s (58 irreducible k-points) to 5 s (396 irreducible k-points) on 4 vCPUs (Intel Xeon), summing to 13 s.", "Together these used 13 vCPU-minutes."]}}